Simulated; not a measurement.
{"formula": "GdAg2", "space_group": "I4/mmm", "property": "relaxed structure and formation energy", "method": {"name": "r²SCAN", "program": "dft", "known_error": "On alloys and other crystals with few anions or none in our tests, it missed measured formation enthalpies by 0.05 eV per atom and volumes by 1.5% on average. Its competing phases and elements may have used one too. Put on one zero, their energies agreed within 0.13 meV per atom in nine of ten, but about one magnetic run in fifty ended in another state."}, "notes": ["A learned potential took the relaxation's first steps, and DFT finished it. No distortion of lower symmetry was looked for, except any that an order of spins or orbitals brings, so the crystal may be unstable against one.", "The hull is built from a list of measured and predicted phases of these elements, in the same method. Most of those were relaxed by a learned potential and then loosely by DFT, which in a few left the potential's cell as it was.", "In our tests the cohesive energies of 22 transition metals missed by 0.4 eV per atom on average, and a compound carries its elements' errors in proportion.", "The states at the Fermi level are averaged over about 0.1 eV.", "The formation energy is relative to ferromagnetic hcp Gd and fcc Ag.", "r²SCAN can choose the wrong magnetic order in a metal."], "values": {"formation_energy_eV_per_atom": -0.249, "energy_above_hull_meV_per_atom": 0, "cohesive_energy_eV_per_atom": 3.5, "band_gap_eV": 0.0, "states_at_fermi_level_per_eV_per_atom": 0.36, "unenhanced_sommerfeld_coefficient_mJ_per_K2_per_mol_of_atoms": 0.86, "density_g_per_cm3": 9.49, "volume_Å3_per_atom": 21.76, "magnetic_order": "antiferromagnetic", "kind_of_order_is_decided_in_this_method": true, "net_moment_μB_per_formula_unit": 0.0, "dimensions_of_bonding": 3, "is_polar": false, "nearest_neighbours_Å": {"Ag–Ag": 3.02, "Gd–Ag": 3.05}, "neighbours": {"Gd": "10 Ag (2 at 3.05 and 8 at 3.09 Å) and 4 Gd at 3.75 Å", "Ag": "5 Ag (4 at 3.02 and 1 at 3.20 Å) and 5 Gd (1 at 3.05 and 4 at 3.09 Å)"}, "lowest_mixture_of_other_formulas": [{"formula": "Gd2Ag7", "space_group": "Cmcm", "share_of_atoms": 0.6, "formation_energy_eV_per_atom": -0.198, "structure_is_by_analogy": true}, {"formula": "GdAg", "space_group": "Pm-3m", "share_of_atoms": 0.4, "formation_energy_eV_per_atom": -0.264, "structure_is_from": "the Materials Project"}], "energy_above_that_mixture_meV_per_atom": -25}, "measured": ["Measured at an unlisted temperature: a = 3.743 Å and c = 9.352 Å (Gignoux et al., Journal of Magnetism and Magnetic Materials, 1991; COD 1509804). The relaxed volume is 0.3% smaller. In the measured cell, the relaxed fractional coordinates put every atom within 0.01 Å of its measured place.", "The measured magnetic order is antiferromagnetic, modulated, with k = (0.362, 0, 1), by neutron diffraction, at low temperature (Gignoux et al., Journal of Magnetism and Magnetic Materials, 1991).", "The measured Néel temperature is 22.7 K (quoted by Devishvili, thesis, 2010).", "A real order can be non-collinear, or repeat over a longer distance than any of the few arrangements that are calculated.", "Measured: volume 21.84 Å³/atom (diffraction)."], "structure": {"cell": {"a": 3.747, "c": 9.299}, "sites": [["Gd", "2a", 0, 0, 0], ["Ag", "4e", 0, 0, 0.328]], "relaxed_in": "r²SCAN", "before_relaxation": {"source": "a measured one from the Crystallography Open Database", "space_group": "I4/mmm", "cell": {"a": 3.743, "c": 9.352}, "sites": [["Gd", "2a", 0, 0, 0], ["Ag", "4e", 0, 0, 0.327]]}}, "notes_on_the_results": {"notes": ["Another structure of this formula, one built by analogy with a form of CeAg₂, in space group Imma, lies 6 meV per atom above the crystal.", "The relaxed crystal is itself among the listed phases, one from the Materials Project, and the Materials Project or the COD lists a sample in its space group."]}, "run_times": {"relaxation_and_ground_state": ["r²SCAN single point, 5 runs (spin-polarised): from 4 s (3 atoms, 147 k-points) to 19 s (6 atoms, 432 k-points, light settings) on 4 vCPUs, summing to 55 s.", "r²SCAN single point, 2 runs (6 atoms, spin-polarised): 9 s (512 k-points, light settings) and 16 s (1,944 k-points) on 16 vCPUs (AMD EPYC).", "r²SCAN relaxation (3 atoms, 576 k-points, spin-polarised, 5 steps): 7 s on 4 vCPUs (AMD EPYC).", "r²SCAN relaxation, 2 runs (spin-polarised, 4 steps): 16 s (6 atoms, 1,944 k-points) and 20 s (3 atoms, 3,888 k-points) on 16 vCPUs.", "r²SCAN single point with band energies (6 atoms, 1,944 k-points, bands at 268 k-points, spin-polarised): 19 s on 16 vCPUs (AMD EPYC).", "Together these used 25 vCPU-minutes."]}}